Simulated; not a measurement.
{"formula": "YZr2Sn", "space_group": "Cmcm", "property": "electric field gradients and quadrupole couplings", "method": {"name": "r²SCAN", "program": "dft", "known_error": "In our tests on 74 crystals, 83 quadrupole couplings of various elements lay typically 10% from the measured ones, and within 25% four times in five, though small ones can be far off."}, "notes": ["The gradients are for atoms at rest. Vzz is the tensor's principal value of largest size. A coupling is the size of eQVzz/h, for the isotope's tabulated quadrupole moment Q (Stone, IAEA, INDC(NDS)-0833, 2021). A site's number counts its element's sites in the structure's order.", "Spin–orbit coupling is left out, which can move the gradients at and beside Sn. In our tests it moved some heavy elements' by next to nothing, and Bi's in Bi₂Se₃ by over half."], "caution": "Some of these results are doubtful; see the notes after them.", "values": {"sites": {"Y": {"Vzz_1e21_V_per_m2": -3.16, "asymmetry": 0.03}, "Zr1": {"Vzz_1e21_V_per_m2": -4.0, "asymmetry": 0.51, "Vzz_axis": "along b", "isotope": "91Zr", "quadrupole_coupling_size_MHz": 17.0, "highest_NQR_line_MHz": 4.88}, "Zr2": {"Vzz_1e21_V_per_m2": -2.87, "asymmetry": 0.62, "Vzz_axis": "along b", "isotope": "91Zr", "quadrupole_coupling_size_MHz": 12.2, "highest_NQR_line_MHz": 3.44}, "Sn": {"Vzz_1e21_V_per_m2": -0.86, "asymmetry": 0.72}}}, "structure": {"cell": {"a": 4.386, "b": 21.362, "c": 4.396}, "sites": [["Y", "4c", 0, 0.1902, 0.25], ["Zr", "4c", 0, 0.5526, 0.25], ["Zr", "4c", 0, 0.9457, 0.25], ["Sn", "4c", 0, 0.3396, 0.25]], "relaxed_in": "r²SCAN", "starting_structure": "a calculated one from the Alexandria database"}, "ground_state": {"method": "r²SCAN", "program": "dft", "energy_above_hull_meV_per_atom": 0, "magnetic_order": "none"}, "notes_on_the_results": {"notes": ["At Y and Sn, a coarser mesh of k-points may change the gradient by up to a quarter, or by 0.04 × 10²¹ V/m² where it is small."]}, "run_times": {"this_property": ["r²SCAN single point with electric field gradients, 2 runs (8 atoms): 12 s (900 k-points) and 16 s (1,980 k-points) on 16 vCPUs (AMD EPYC)."]}}